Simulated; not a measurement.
{"formula": "LaSi2", "space_group": "I4_1/amd", "property": "relaxed structure and ground state", "method": {"name": "PBEsol", "program": "dft", "in_general": "The crystal is relaxed with density functional theory in a plane-wave PAW code, using PBEsol, a GGA functional, with spin. DFT starts from a learned potential's guess (PET-MAD or PET-OMat) where that lies near the starting structure, and from the starting structure too where the guess goes far. A few collinear magnetic orders are tried wherever a moment survives, and the relaxation keeps the starting symmetry unless such an order lowers it. All this is at 0 K, for perfectly ordered crystals, without zero-point energy, spin–orbit coupling, a Hubbard U or long-range dispersion forces."}, "structure": {"origin_choice": 2, "cell": {"a": 4.264, "c": 13.853}, "sites": [["La", "4a", 0, 0.75, 0.125], ["Si", "8e", 0, 0.25, 0.2903]], "relaxed_in": "PBEsol", "starting_structure": "a calculated one from the Materials Project", "before_relaxation": {"space_group": "I4_1/amd", "origin_choice": 2, "cell": {"a": 4.388, "c": 13.61}, "sites": [["La", "4a", 0, 0.75, 0.125], ["Si", "8e", 0, 0.25, 0.2892]]}}, "values": {"volume_Å3_per_atom": 20.99, "density_g_per_cm3": 5.14, "formation_energy_eV_per_atom": -0.727, "band_gap_eV": 0.0, "magnetic_order": "none"}, "notes_on_the_results": {"notes": ["Relaxed LaSi₂: space group I4_1/amd, 6 atoms in the primitive cell, 20.99 Å³ per atom, 5.14 g/cm³", "Neighbours: La has 12 Si (4 at 3.13 and 8 at 3.24 Å). Si has 3 Si (1 at 2.35 and 2 at 2.41 Å) and 6 La (2 at 3.13 and 4 at 3.24 Å).", "Formation energy: −0.727 eV per atom, from double hcp La (space group P6_3/mmc) and Si (space group Fd-3m).", "Magnetism: no moments. No lower state came from starting with parallel or opposed spins.", "Band gap (PBEsol): none, so it is a metal. The density of states at the Fermi level, averaged over about 0.1 eV, is 0.55 per eV per atom."]}, "run_times": {"this_calculation": ["PBEsol single point, 13 runs: from 3 s (6 atoms, 243 k-points, light settings) to 18 s (6 atoms, 800 k-points) on 4 vCPUs, summing to 89 s.", "PBEsol relaxation, 2 runs (6 atoms): 6 s (288 k-points, 5 steps) and 10 s (800 k-points, 4 steps) on 4 vCPUs (AMD EPYC).", "PBEsol single point with band energies (6 atoms, 400 k-points, bands at 172 k-points): 7 s on 4 vCPUs (AMD EPYC).", "Together these used 7.5 vCPU-minutes."]}}